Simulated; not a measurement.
{"formula": "LiGaUBr6", "space_group": "P-31c", "property": "band gap", "method": {"name": "HSE06, without phonons or spin–orbit coupling", "program": "dft", "known_error": "We have no test on such magnets, and in our tests on four magnetic dioxides of actinides HSE06 missed the measured gap by 0.3 eV on average."}, "notes": ["The least direct gap is taken within one spin.", "Spin–orbit coupling, which is left out, splits a partly filled f shell, and may change this gap markedly.", "The remaining notes are on the crystal's structure and ground state.", "The ground state's moments on uranium are the spins alone, without the orbital moments that spin–orbit coupling brings. The real moments on uranium, and their order, may be quite different, or they may vanish.", "r²SCAN+U can choose the wrong magnetic order, or give one to a crystal that really has none."], "caution": "Some of these results are doubtful; see the notes after them.", "values": {"band_gap_eV": 2.32, "gap_type": "between opposite spins", "valence_top_at": "Γ", "conduction_bottom_at": "M", "least_direct_gap_eV": 2.36, "least_direct_gap_at": "Γ", "band_gap_with_spin_orbit_eV": null, "sizes_of_the_largest_moments_within_atomic_spheres_μB": {"U": 1.93}}, "structure": {"cell": {"a": 7.103, "c": 13.54}, "sites": [["Li", "2c", "1/3", "2/3", 0.25], ["Ga", "2b", 0, 0, 0], ["U", "2d", "2/3", "1/3", 0.25], ["Br", "12i", -0.0029, 0.3562, 0.6328]], "relaxed_in": "r²SCAN+U (U = 1 eV on uranium)", "starting_structure": "a calculated one from the Alexandria database"}, "ground_state": {"method": "r²SCAN+U", "program": "dft", "energy_above_hull_meV_per_atom": 99, "band_gap_eV": 1.3, "band_gap_with_spin_orbit_eV": 1.3, "magnetic_order": "ferromagnetic", "kind_of_order_is_decided_in_this_method": false}, "notes_on_the_results": {"notes": ["The valence top is in the minority spin, and the conduction bottom in the other.", "HSE06's state is the lower of two that were found with the d or f orbitals filled differently, by 2 meV per atom.", "HSE06 with spin–orbit coupling isn't set up here for magnets. The change that the coupling makes in r²SCAN+U would leave a gap of 2.32 eV, but what it does to this partly filled shell there needn't hold in HSE06.", "The remaining notes are on the crystal's structure and ground state.", "The magnetic order is undecided, since the lowest states are too close to rank with confidence. The spins lie 7.1 Å or more apart and hardly couple, so they would be paramagnetic at all but the lowest temperatures.", "An order of the f orbitals strains the crystal by up to 0.5% and shifts atoms by up to 0.08 Å, which is averaged out in the structure that is given."]}, "run_times": {"this_property": ["HSE06 single point with band energies, 2 runs (18 atoms, 18 k-points, bands at 8 k-points, spin-polarised): 6.6 to 10 min each on 32 vCPUs (Intel Xeon).", "PBEsol+U single point, 2 runs (18 atoms, 4 k-points, spin-polarised): 20 s to 2.6 min each on 4 vCPUs (Intel Xeon).", "PBEsol+U search for the lowest filling of the orbitals (18 atoms, 4 k-points, spin-polarised, light settings): 4.5 min on 4 vCPUs (Intel Xeon).", "Together these used 9.4 vCPU-hours."]}}